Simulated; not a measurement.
{"formula": "NiScS2", "space_group": "P3m1", "property": "orbital make-up of the electronic states", "method": {"name": "r²SCAN, with Löwdin's projections of the states", "program": "our DFT code", "known_error": "In our tests on 61 crystals, our DFT code and VASP agreed within 0.05 eV on a centre and 1 point on a share nine times in ten, but another choice of orbitals often changes a share by 10 to 60% of itself, and typically moves a centre by 0.1 eV, or by 0.3 for an early metal's d and 0.7 for a metal's p."}, "notes": ["Our DFT code projects the states on free atoms' orbitals, made orthogonal by Löwdin's method, and our own script averages over energy, so counts and shares are approximate.", "A shell's centre is the mean energy of the middle 80% of its filled states, over all its element's atoms, and its marks are the means around their 10% and 90% points. Its count includes its share of the bonds, so a formally empty shell has one too.", "Energies are from the Fermi level, and states are counted down to −12 eV, or −17 for Sc 3d and S 3p. A shell may have gaps between its marks, so its centre is a mean and needn't be a level. Weight in a distant band can pull a mark far out, and the centre too.", "Densities of states are of both spins, and are converged to about 5%, except beside narrow peaks and in dips. Those at the Fermi level are averaged over about 0.1 eV, so beside a steep edge they take in its tail.", "The rest of the states lies in shells that aren't named, such as most elements' outer s, or in no orbital, as between the atoms. Most metals' empty p shells aren't projected on, so their neighbours' counts and shares take in part of that weight.", "The d shell of Sc is wide enough to take in part of the neighbours' states, so its weight in the filled states and at the Fermi level can be too high.", "The remaining notes are on the crystal's structure and ground state.", "Without a U, r²SCAN can turn an insulating sulfide or selenide with moments into a metal, as r²SCAN did GaV₄S₈ in our tests, though most such metals had no gap in HSE06 either.", "r²SCAN can give a metal moments that are too large, or that the real one lacks, and can choose the wrong order."], "structure": {"cell": {"a": 3.689, "c": 5.828}, "sites": [["Ni", "1a", 0, 0, 0], ["Sc", "1b", "1/3", "2/3", 0.3758], ["S", "1a", 0, 0, 0.612], ["S", "1c", "2/3", "1/3", 0.1003]], "relaxed_in": "r²SCAN", "starting_structure": "a calculated one from the Alexandria database"}, "values": {"filled_shells": {"Ni 3d": {"electrons_per_atom": 8.8, "centre_eV": -1.84, "lower_mark_eV": -4.4, "upper_mark_eV": -0.5}, "Sc 3d": {"electrons_per_atom": 1.8, "centre_eV": null, "lower_mark_eV": null, "upper_mark_eV": -0.7}, "S 3p": {"electrons_per_atom": 4.8, "centre_eV": -4.08, "lower_mark_eV": -6.1, "upper_mark_eV": -1.5}}, "states_at_the_fermi_level_per_eV_per_atom": 0.54, "mean_states_per_eV_per_atom_in_ranges_from_the_fermi_level": {"−1.5 to 0 eV": 0.88, "−0.3 to 0 eV": 0.66, "0 to 0.3 eV": 0.46, "0 to 1.5 eV": 0.19}, "shares_at_the_fermi_level_percent": {"Ni 3d": 61, "S 3p": 23, "Sc 3d": 10, "the rest": 5}, "states_at_the_fermi_level_per_eV_per_atom_of_its_element": {"Ni 3d": 1.33, "Sc 3d": 0.22, "S 3p": 0.25}}, "ground_state": {"method": "r²SCAN", "program": "our DFT code", "energy_above_hull_meV_per_atom": 80, "magnetic_order": "ferromagnetic"}, "notes_on_the_results": {"notes": ["Part of Sc 3d lies far down, among the s bands, which pull its lower mark down to −9.7 eV, and can pull its centre too, which comes out at −3.26 eV, so neither is given as a value.", "Within 1.5 eV of the Fermi level the density of states, per eV and atom and averaged over about 0.1 eV, is highest (1.33) at −1.40 eV. It stays above half of that from −2.08 to −0.18 eV, which reaches beyond those 1.5 eV. Within 1.5 eV of the Fermi level it is lowest (0.014) at +1.10 eV."]}, "run_times": {"this_property": ["Our DFT code, r²SCAN single point with density of states (4 atoms, 726 k-points, 4,851-point k-mesh for the density of states, spin-polarised): 27 s on 16 vCPUs (AMD EPYC)."]}}